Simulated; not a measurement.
{"title": "A matched pair for the selective deposition of Mo: Mo(CO)₆, with SiMe₂(nBu)(NMe₂) as the inhibitor, on Mo(110) and on SiO₂", "precursor": "Mo(CO)₆ [hexacarbonylmolybdenum]", "inhibitor": "SiMe₂(nBu)(NMe₂) [butyl(dimethylamino)dimethylsilane]", "co-reactant": "H₂ [hydrogen]", "series": ["Selective deposition: Mo(CO)₆ [hexacarbonylmolybdenum], after each inhibitor, on two surfaces. The first is bare Mo(110), and the second is amorphous SiO₂ with 4.1 OH per nm²"], "method": "Plane-wave PAW DFT, on periodic slabs. Learned potentials quenched any glass and proposed the poses and paths, and r²SCAN+rVV10 refined the lowest, so it gives the structures, bond lengths and charges. The other functionals' energies are single points on those structures, with hybrids only where the slab has a gap. A lower pose or path may exist, and only a few sorts of first reaction were searched. On a layer those were up to three sorts at what is left of the surface, and one attack on the inhibitor.", "known_errors": "Such calculations failed our test of whether they predict a measured selectivity. A kinetic rule, which we fixed beforehand, turned their energies into a call of growth on one surface, on the other, or with no selectivity. It was right for 22 of 50 published cases (44%), where always saying “no selectivity” is right for 25. Of the 25 selective cases it got 6 and had 3 backwards, and it called 9 of the other 25 selective. Where all the functionals agreed it was right for 19 of 38. On 24 further cases it got 11, as does that same guess. This tests the slabs, the energies and that rule together, and says nothing of any one energy's accuracy. The simpler comparisons of rates that are given here weren't tested themselves, and neither they nor the methods' agreement should be read as a forecast of whether or where a film grows. Each surface is one small, ideal patch, which is taken to stay as it is. A rate is that of the most reactive site that was found, however scarce, so a face with few such sites can seem as reactive as one with many. Steps, grain boundaries, dirt, later reactions, the precursor's decomposition in the gas and the growth of nuclei are left out, so a ratio of first steps' rates isn't a film's selectivity. This method's transition states missed our check against measurements: r²SCAN+rVV10 put 18 of 19, mostly of small molecules on silicon and metals, lower against the gas than experiments do, and was off by 0.38 eV on average (76% of their mean size, or 3.7 decades in a rate at 250 °C), and rev-vdW-DF2 by 0.30 eV (59%). A second check judged r²SCAN+rVV10's mean errors by pass marks that we fixed beforehand. Its measurements are mostly of small molecules, and its desorptions mostly of weakly bound ones, near 200 K. The 55 free-energy barriers to desorption from metals were 22% off, mostly too high, which passes, but is no better than guessing one value for all (rev-vdW-DF2 was 30% off, mostly too low, and misses). Without Au and Ag r²SCAN+rVV10's error is 32%, which would miss. The 31 on bare oxides and graphite were 18% off, which passes (rev-vdW-DF2 was 29% off, and misses). The 20 prefactors of desorption were 1.5 decades off, mostly too high, which only just passes, but is no better than guessing one value for all. The 16 free-energy barriers to a first reaction on metals were 26% off, mostly too low, which misses (rev-vdW-DF2 was 26% off, mostly too low, and misses). The 14 free-energy barriers to a layer's decomposition on metals were 51% off, mostly too high, which misses, and is no better than guessing one value for all (rev-vdW-DF2 was 50% off, and misses). The worst was four times too high, in a perfect layer that left its fragments no free site, and 3 more layers gave no value. The 10 chances that a precursor reacts at a collision were 4.2 decades off, too high in 8, which misses, and is no better than guessing one value for all (rev-vdW-DF2 was 4.0 decades off, too high in 8, and misses). About half of those references are our estimates from the dose that saturates a face, whereas the calculation is for its best site. The 12 chances that H₂ or CH₄ reacts at a collision with a metal were 1.6 decades off, too high in 12, which passes (rev-vdW-DF2 was 1.0 decades off, too high in 10, and passes). The 43 full layers' densities were 27% off, which misses. On metals the outcome was right for 42 of 43 molecules that react on heating, and 18 of 27 that leave whole, which misses. Another 5 of its slowest cases hadn't ended. No rate was checked for a precursor of Mo, Ru or Hf, on a native oxide, or for any precursor on a layer. The SiO₂ slab isn't in its lowest form. The values here count from the slab as it was prepared, unless they say otherwise.", "definitions": "Energies are electronic ones, in eV, with no zero-point term. A binding energy, a top and a reaction energy count from the surface and the molecule apart, and are negative where they lie lower. A reaction's top is its highest saddle, or what stands in for one, and its products may lie higher still. Its barrier is that top above the whole molecule's bound state, as it's given. No barrier was searched between that state and the gas or a path's start, so the desorption barrier is taken as the binding's size. A reaction's values are those of the site where its path was followed, and its product may lie lower at another. A table of the fastest reaction's rates takes each method's own fastest at each temperature. But on a layer each reaction's way in from the gas was followed too, and gives the top where it's the harder step. A layer's loss counts from the intact layer, with any co-reactant apart. It's that of one of the better-held molecules, so a weaker one may go sooner, and the last ones later. A method that has no value for it is given r²SCAN+rVV10's in the fates. Those and the uptakes are a freshly dosed layer's, before any co-reactant. A star marks what is bound to the surface, and ·H a molecule or ligand that has taken up a hydrogen.", "rates": {"about": "Rates are by transition-state theory, from each named method's energies on r²SCAN+rVV10's structures, with a value for each temperature. The spread is the range of the methods' logarithms. rev-vdW-DF2 and optB88-vdW are close kin, so their agreement shows little. Gases are ideal, with their translation, rigid rotation, symmetry number and spin. Calculated vibrations are r²SCAN+rVV10's harmonic ones, of the whole molecule and of the surface's light atoms that it engages. A small imaginary one counts as real, and any under 50 cm⁻¹ is raised to that. Estimated vibrations come from a rule of ours, which turns a gas's rigid motions into soft vibrations and is fitted to calculated ones, so their prefactors are only typical ones. On 919 calculated states, most of them outside that fit, it misses the free energy's thermal part by 12% on average (about 13-fold in a rate at 280 °C), and by far more with bulky ligands, so it's shifted to match a like calculated state where there is one. For a bulky precursor that is bonded or reacting on an insulator's layer, that shift instead comes from fits of ours to how tightly its structure is held, made on about 4,000 calculated states. With each face left out in turn, they miss those states' thermal part by 5% on average (about threefold in a rate at 250 °C). They're less sure in the most crowded states, and at a top that is no saddle. On a conductor's layer the same fits are used, and are less sure, since they were made on insulators. They're corrected there by half of their mean miss on the clean face, for that precursor or else for others. Every site is taken to cover 0.2 nm², to match the calculated one, to ignore its neighbours and to trap each molecule that strikes it while it's empty. Desorption follows from that by detailed balance. “At once” marks a constant over kT/h, about 10¹³ s⁻¹, where this theory fails and no spread is given. A reaction's rate is how fast an unreacted site is converted for good, if that were its only reaction. A product can fall back until its by-product leaves, or until a further step uses it up, which is assumed to take a second. Only the time that a site spends unreacted is counted, so a rate can exceed that step's. A reaction with no barrier, whose product lies below the bound molecule, is taken straight from the gas, with no wait as that molecule, so its rate is an upper limit. A layer's group that leaves as a molecule counts as lost only once it's in the gas. An H atom that splits off an arriving molecule on a metal is assumed not to return. The rate includes the wait for a molecule, so it can't exceed the collisions, and methods that all reach that limit may still differ on the barrier. Tunnelling, other conformers and a weakly bound molecule's free gliding are left out, so the spread isn't the whole error. These are single steps on an ideal face, and not rates of growth.", "celsius": [150, 250, 350], "pressures_Pa": {"precursor": 10, "inhibitor": 100, "co-reactant": 100}}, "surfaces": {"Mo(110)": {"is": "bare Mo(110)", "work_function_eV": {"r²SCAN+rVV10": 4.74}}, "SiO₂": {"is": "amorphous SiO₂ with 4.1 OH per nm²", "note": "This is one patch of 1.5 nm² of one glass, whose sites differ from each other and from other patches'. It has strained small rings, and hollows about 5 Å deep.", "slab's_band_edges_from_the_vacuum_eV": {"r²SCAN+rVV10": {"highest_filled": -8.15, "lowest_empty": -1.93}, "HSE06-D3(BJ)": {"highest_filled": -9.09, "lowest_empty": -1.75}}}}, "precursor_on_the_clean_surfaces": {"Mo(110)": {"cell": "1.12 nm², 64 atoms before the gas, 3×3 k-points and 540 eV", "doubts": ["Some of these results are doubtful; see the notes after them."], "whole_molecule": {"held_by": "9 bonds between its C and the face's Mo, 4 bonds between its Mo and the face's Mo and 5 bonds between its O and the face's Mo", "shortest_distances_Å": {"its C to the face's Mo": 2.02, "its Mo to the face's Mo": 2.69, "its O to the face's Mo": 2.12}, "its_most_stretched_bond": "Mo–C, by 22%", "bader_charge_of_the_bound_molecule_e": -3.18, "binding_energy_eV": {"r²SCAN+rVV10": -5.35, "rev-vdW-DF2": -4.77, "optB88-vdW": -4.51, "spread": "0.84 eV (16%)"}, "vibrations": "calculated", "desorption": {"log10_prefactor_per_second_at_250_C": 20.0, "log10_rate_constant_per_second": {"r²SCAN+rVV10": [-44.3, -32.0, -23.7], "rev-vdW-DF2": [-37.4, -26.4, -19.0], "optB88-vdW": [-34.3, -23.9, -16.9], "spread": [10.0, 8.1, 6.8]}}}, "fastest_reaction_by_r²SCAN+rVV10_at_250_C": {"equation": "Mo(CO)₆ → Mo(CO)₅* + CO*", "doubts": ["Some of these results are doubtful; see the notes after them."], "sort": "scission of its Mo–CO bond", "lengths_at_its_top_Å": {"Mo–C, parting": 2.7}, "bader_charge_of_the_gas's_atoms_at_its_end_e": -3.06, "barrier_eV": {"r²SCAN+rVV10": 0.04, "rev-vdW-DF2": 0.15, "optB88-vdW": 0.19, "spread": "0.15 eV"}, "top_eV": {"r²SCAN+rVV10": -5.31, "rev-vdW-DF2": -4.62, "optB88-vdW": -4.32, "spread": "0.99 eV (19%)"}, "reaction_energy_eV": {"r²SCAN+rVV10": -5.92, "rev-vdW-DF2": -5.3, "optB88-vdW": -5.03, "spread": "0.89 eV (15%)"}, "vibrations": "calculated", "log10_prefactor_per_second_at_250_C": 12.5, "notes_on_the_results": {"doubts": ["One of its bonds parts where no saddle was located, so its saddle is that of another stage.", "Its reaction energy is that of a lower form of the product, to which no way was calculated."]}}, "log10_rate_of_the_fastest_reaction_per_site_per_second": {"r²SCAN+rVV10": [4.2, 4.1, 4.1], "rev-vdW-DF2": [4.2, 4.1, 4.1], "optB88-vdW": [4.2, 4.1, 4.1], "spread": [0.0, 0.0, 0.0]}, "notes_on_the_results": {"doubts": ["The bound molecule has a bond far longer than in the gas (Mo–C, by 22%), so it's only loosely called whole."]}}, "SiO₂": {"cell": "1.45 nm², 101 atoms before the gas, 1×1 k-points and 540 eV", "whole_molecule": {"held_by": "2 hydrogen bonds between its O and the face's H", "shortest_distances_Å": {"its O to the face's H": 1.9}, "bader_charge_of_the_bound_molecule_e": 0.0, "binding_energy_eV": {"r²SCAN+rVV10": -0.76, "rev-vdW-DF2": -0.64, "optB88-vdW": -0.95, "HSE06-D3(BJ)": -0.89, "ωB97M-V": -0.78, "spread": "0.31 eV (41%)"}, "vibrations": "calculated", "desorption": {"log10_prefactor_per_second_at_250_C": 17.6, "log10_rate_constant_per_second": {"r²SCAN+rVV10": [9.9, 11.4, 12.3], "rev-vdW-DF2": [11.3, 12.5, "at once"], "optB88-vdW": [7.5, 9.5, 10.8], "HSE06-D3(BJ)": [8.3, 10.1, 11.3], "ωB97M-V": [9.6, 11.1, 12.2], "spread": [3.8, 3.0, null]}}}, "fastest_reaction_by_r²SCAN+rVV10_at_250_C": {"equation": "Mo(CO)₆ → Mo(CO)₅* + CO", "sort": "loss of its CO to the gas", "lengths_at_its_top_Å": {"Mo–C, parting": 3.02, "Mo–O, forming": 2.88}, "barrier_eV": {"r²SCAN+rVV10": 1.13, "rev-vdW-DF2": 1.16, "optB88-vdW": 1.09, "HSE06-D3(BJ)": 1.14, "ωB97M-V": 0.99, "spread": "0.17 eV (15%)"}, "top_eV": {"r²SCAN+rVV10": 0.37, "rev-vdW-DF2": 0.52, "optB88-vdW": 0.14, "HSE06-D3(BJ)": 0.25, "ωB97M-V": 0.22, "spread": "0.38 eV (103%)"}, "reaction_energy_with_the_by_product_in_the_gas_eV": {"r²SCAN+rVV10": 0.25, "rev-vdW-DF2": 0.41, "optB88-vdW": 0.06, "HSE06-D3(BJ)": 0.16, "ωB97M-V": 0.05, "spread": "0.36 eV (144%)"}, "desorption_barrier_of_the_by_product_eV": {"r²SCAN+rVV10": 0.11, "rev-vdW-DF2": 0.09, "optB88-vdW": 0.14, "HSE06-D3(BJ)": 0.12, "ωB97M-V": 0.11, "spread": "0.05 eV (45%)"}, "vibrations": "calculated", "log10_prefactor_per_second_at_250_C": 13.3}, "log10_rate_of_the_fastest_reaction_per_site_per_second": {"r²SCAN+rVV10": [-5.7, -4.7, -4.0], "rev-vdW-DF2": [-7.4, -6.1, -5.2], "optB88-vdW": [-2.9, -2.5, -2.1], "HSE06-D3(BJ)": [-4.2, -3.5, -3.0], "ωB97M-V": [-3.8, -3.2, -2.7], "spread": [4.5, 3.6, 3.1]}}}, "inhibitor_on_the_clean_surfaces": {"Mo(110)": {"cell": "1.12 nm², 64 atoms before the gas, 3×3 k-points and 510 eV", "doubts": ["Some of these results are doubtful; see the notes after them."], "whole_molecule": {"held_by": "1 bond between its N and the face's Mo", "shortest_distances_Å": {"its N to the face's Mo": 2.43}, "its_most_stretched_bond": "Si–N, by 5%", "bader_charge_of_the_bound_molecule_e": -0.17, "binding_energy_eV": {"r²SCAN+rVV10": -1.66, "rev-vdW-DF2": -1.4, "optB88-vdW": -1.51, "spread": "0.26 eV (16%)"}, "vibrations": "calculated", "desorption": {"log10_prefactor_per_second_at_250_C": 20.1, "log10_rate_constant_per_second": {"r²SCAN+rVV10": [0.4, 4.2, 6.7], "rev-vdW-DF2": [3.6, 6.7, 8.9], "optB88-vdW": [2.3, 5.7, 8.0], "spread": [3.2, 2.5, 2.2]}}}, "fastest_reaction_by_r²SCAN+rVV10_at_250_C": {"equation": "SiMe₂(nBu)(NMe₂) → C₈H₂₀NSi* + H*, by C–H scission", "doubts": ["Some of these results are doubtful; see the notes after them."], "sort": "scission of one of its C–H bonds", "lengths_at_its_top_Å": {"C–H, parting": 1.49}, "bader_charge_of_the_gas's_atoms_at_its_end_e": -1.16, "barrier_eV": {"r²SCAN+rVV10": 0.44, "rev-vdW-DF2": 0.42, "optB88-vdW": 0.5, "spread": "0.08 eV (18%)"}, "top_eV": {"r²SCAN+rVV10": -1.22, "rev-vdW-DF2": -0.98, "optB88-vdW": -1.0, "spread": "0.24 eV (20%)"}, "reaction_energy_eV": {"r²SCAN+rVV10": -2.62, "rev-vdW-DF2": -2.28, "optB88-vdW": -2.29, "spread": "0.34 eV (13%)"}, "vibrations": "calculated", "log10_prefactor_per_second_at_250_C": 12.5, "notes_on_the_results": {"doubts": ["On its path the molecule comes near its periodic image, so the values include that contact.", "Its reaction energy is that of a lower form of the product, to which no way was calculated."]}}, "log10_rate_of_the_fastest_reaction_per_site_per_second": {"r²SCAN+rVV10": [5.3, 5.3, 5.2], "rev-vdW-DF2": [5.3, 5.3, 5.2], "optB88-vdW": [5.3, 5.3, 5.2], "spread": [0.0, 0.0, 0.0]}, "other_reactions": [{"equation": "SiMe₂(nBu)(NMe₂) → SiMe₂(nBu)* + NMe₂*", "doubts": ["Some of these results are doubtful; see the notes after them."], "r²SCAN+rVV10": {"top_eV": -1.16, "reaction_energy_eV": -2.38}, "notes_on_the_results": {"doubts": ["On its path the molecule comes near its periodic image, so the values include that contact.", "Its reaction energy is that of a lower form of the product, to which no way was calculated."]}}], "notes_on_the_results": {"doubts": ["The bound molecule comes within 2.4 Å of its periodic image, so its energy includes that contact."]}}, "SiO₂": {"cell": "1.45 nm², 101 atoms before the gas, 1×1 k-points and 540 eV", "whole_molecule": {"held_by": "1 hydrogen bond between its N and the face's H", "shortest_distances_Å": {"its N to the face's H": 1.46}, "its_most_stretched_bond": "Si–N, by 4%", "bader_charge_of_the_bound_molecule_e": 0.16, "binding_energy_eV": {"r²SCAN+rVV10": -1.21, "rev-vdW-DF2": -1.17, "optB88-vdW": -1.47, "HSE06-D3(BJ)": -1.28, "ωB97M-V": -1.17, "spread": "0.30 eV (25%)"}, "vibrations": "calculated", "desorption": {"log10_prefactor_per_second_at_250_C": 19.7, "log10_rate_constant_per_second": {"r²SCAN+rVV10": [6.0, 8.6, 10.4], "rev-vdW-DF2": [6.5, 9.0, 10.7], "optB88-vdW": [2.8, 6.1, 8.2], "HSE06-D3(BJ)": [5.1, 7.9, 9.8], "ωB97M-V": [6.4, 9.0, 10.7], "spread": [3.7, 2.9, 2.5]}}}, "fastest_reaction_by_r²SCAN+rVV10_at_250_C": {"equation": "O–H* + SiMe₂(nBu)(NMe₂) → O–SiMe₂(nBu)* + HNMe₂", "sort": "exchange of its NMe₂ with the face's O–H", "lengths_at_its_top_Å": {"O–H, parting": 1.63, "H–N, forming": 1.02, "Si–O, forming": 1.86}, "barrier_eV": {"r²SCAN+rVV10": 0.55, "rev-vdW-DF2": 0.6, "optB88-vdW": 0.61, "HSE06-D3(BJ)": 0.63, "ωB97M-V": 0.49, "spread": "0.14 eV (25%)"}, "top_eV": {"r²SCAN+rVV10": -0.66, "rev-vdW-DF2": -0.57, "optB88-vdW": -0.87, "HSE06-D3(BJ)": -0.65, "ωB97M-V": -0.68, "spread": "0.30 eV (45%)"}, "reaction_energy_with_the_by_product_in_the_gas_eV": {"r²SCAN+rVV10": -1.2, "rev-vdW-DF2": -1.11, "optB88-vdW": -1.33, "HSE06-D3(BJ)": -1.29, "ωB97M-V": -1.23, "spread": "0.22 eV (18%)"}, "desorption_barrier_of_the_by_product_eV": {"r²SCAN+rVV10": 0.33, "rev-vdW-DF2": 0.29, "optB88-vdW": 0.4, "HSE06-D3(BJ)": 0.33, "ωB97M-V": 0.34, "spread": "0.11 eV (33%)"}, "vibrations": "calculated", "log10_prefactor_per_second_at_250_C": 11.9}, "log10_rate_of_the_fastest_reaction_per_site_per_second": {"r²SCAN+rVV10": [2.2, 1.4], "rev-vdW-DF2": [2.2, 1.3, 0.6], "optB88-vdW": [3.4, 4.1, 3.1], "HSE06-D3(BJ)": [2.9, 2.1, 1.4], "ωB97M-V": [3.6, 2.4, 1.6]}, "other_reactions": [{"equation": "SiMe₂(nBu)(NMe₂) → SiC₈H₂₁N(H)*, with what it took from the face in brackets", "doubts": ["Some of these results are doubtful; see the notes after them."], "r²SCAN+rVV10": {"top_eV": -0.83, "reaction_energy_eV": -1.52}, "notes_on_the_results": {"doubts": ["At 250 °C its product mostly falls back.", "Its saddle is very loose, or another motion's."]}}]}}, "inhibitor_layers": {"Mo(110)": {"form": "a layer of SiC₈H₂₀N from SiMe₂(nBu)(NMe₂), held by C–Mo and N–Mo bonds (SiMe₂(nBu)(NMe₂) → SiC₈H₂₀N* + ½ H₂)", "doubts": ["Some of these results are doubtful; see the notes after them."], "molecules_in_the_cell": 3, "molecules_per_nm2": 2.0, "height_Å": 6.8, "bonds_to_the_face": {"C–Mo": {"for_each_molecule": 2.3, "mean_Å": 2.37}, "N–Mo": {"for_each_molecule": 1.0, "mean_Å": 2.41}}, "share_of_the_face_hidden_from_above": 0.95, "widest_opening_from_above_Å": 1.3, "widest_opening_with_one_missing_Å": 3.0, "energy_of_adding_the_first_eV": {"r²SCAN+rVV10": -1.95, "rev-vdW-DF2": -1.73, "optB88-vdW": -1.74, "spread": "0.22 eV (11%)"}, "loss_by_heat": {"equation": "C₈H₂₀NSi* → CH₂* + C₇H₁₈NSi*", "doubts": ["Only the scission of one of each molecule's Si–C bonds was searched. Its other bonds may part far sooner.", "Some of these results are doubtful; see the notes after them."], "top_eV": {"r²SCAN+rVV10": 0.26, "rev-vdW-DF2": 0.26, "optB88-vdW": 0.36, "spread": "0.10 eV (38%)"}, "reaction_energy_eV": {"r²SCAN+rVV10": -0.3, "rev-vdW-DF2": -0.22, "optB88-vdW": -0.12, "spread": "0.18 eV (60%)"}, "vibrations": "estimated", "log10_rate_of_crossing_its_top_per_molecule_per_second": {"r²SCAN+rVV10": [9.8, 10.5, 11.0], "rev-vdW-DF2": [9.9, 10.5, 11.0], "optB88-vdW": [8.6, 9.5, 10.2], "spread": [1.3, 1.0, 0.8]}, "notes_on_the_results": {"doubts": ["By r²SCAN+rVV10 at 250 °C its product mostly falls back, so its rate of crossing is an upper limit on its decomposing by this path.", "Its top has no imaginary vibration among the atoms that were moved, so it's very flat, or needs more of the face to move.", "In C₈H₂₀NSi* → CH₂* + C₇H₁₈NSi* nothing was followed to the gas. Its products lie where the path ended, which may be far above their lowest places. So the molecule may decompose nearly as fast as it crosses that top."]}}, "notes_on_the_results": {"doubts": ["The program warned of the cell with 4 molecules (density in vacuum)."]}}, "SiO₂": {"form": "a layer of SiC₆H₁₅ from SiMe₂(nBu)(NMe₂), held by Si–O bonds, in place of some of the face's H (SiMe₂(nBu)(NMe₂) + H* → SiC₆H₁₅* + C₂H₇N)", "molecules_in_the_cell": 3, "molecules_per_nm2": 2.1, "height_Å": 4.3, "bonds_to_the_face": {"Si–O": {"for_each_molecule": 1.0, "mean_Å": 1.68}}, "share_of_the_face_hidden_from_above": 0.86, "widest_opening_from_above_Å": 1.8, "widest_opening_with_one_missing_Å": 5.6, "face's_protons_left_in_the_cell": {"O–H": 3}, "energy_of_adding_the_first_eV": {"r²SCAN+rVV10": -1.31, "rev-vdW-DF2": -1.19, "optB88-vdW": -1.46, "HSE06-D3(BJ)": -1.39, "ωB97M-V": -1.35, "spread": "0.27 eV (21%)"}, "loss_by_heat": {"equation": "C₆H₁₅OSi* + H* → C₆H₁₆OSi", "doubts": ["Some of these results are doubtful; see the notes after them."], "top_eV": {"r²SCAN+rVV10": 2.04, "rev-vdW-DF2": 1.84, "optB88-vdW": 1.91, "HSE06-D3(BJ)": 1.98, "ωB97M-V": 2.04, "spread": "0.20 eV (10%)"}, "reaction_energy_with_the_by_product_in_the_gas_eV": {"r²SCAN+rVV10": 2.97, "rev-vdW-DF2": 2.71, "optB88-vdW": 3.21, "HSE06-D3(BJ)": 3.0, "ωB97M-V": 3.1, "spread": "0.50 eV (17%)"}, "vibrations": "calculated and estimated", "log10_rate_per_molecule_per_second": {"r²SCAN+rVV10": [-14.3, -7.8, -3.7], "rev-vdW-DF2": [-11.2, -5.3, -1.9], "optB88-vdW": [-17.1, -10.1, -5.3], "HSE06-D3(BJ)": [-14.7, -8.1, -3.7], "ωB97M-V": [-15.8, -9.0, -4.5], "spread": [5.9, 4.8, 3.4]}, "notes_on_the_results": {"doubts": ["A stretch of its way has no located saddle, and a higher one may lie there.", "Its top has no imaginary vibration among the atoms that were moved, so it's very flat, or needs more of the face to move.", "One of its bonds parts where no saddle was located, so its saddle is that of another stage."]}}, "loss_by_H₂": {"equation": "C₆H₁₅Si* + H₂ → C₆H₁₆Si + H*", "top_eV": {"r²SCAN+rVV10": 2.49, "rev-vdW-DF2": 2.4, "optB88-vdW": 2.44, "HSE06-D3(BJ)": 2.49, "ωB97M-V": 2.62, "spread": "0.22 eV (9%)"}, "reaction_energy_with_the_by_product_in_the_gas_eV": {"r²SCAN+rVV10": 1.74, "rev-vdW-DF2": 1.66, "optB88-vdW": 2.01, "HSE06-D3(BJ)": 1.72, "ωB97M-V": 1.81, "spread": "0.35 eV (20%)"}, "vibrations": "calculated", "log10_rate_per_molecule_per_second": {"r²SCAN+rVV10": [-27.4, -21.5, -17.6], "rev-vdW-DF2": [-26.2, -20.6, -16.8], "optB88-vdW": [-26.7, -21.0, -17.1], "HSE06-D3(BJ)": [-27.3, -21.5, -17.5], "ωB97M-V": [-28.8, -22.7, -18.5], "spread": [2.6, 2.1, 1.7]}}}}, "precursor_on_a_full_layer": {"Mo(110)": {"note": "These take the layer as given, though r²SCAN+rVV10 doesn't show it to stay at 150 or 250 or 350 °C.", "cell": "1.54 nm², with 178 atoms in the slab and its layer, 2×2 k-points and a cutoff of 540 eV", "whole_molecule": {"held_by": "no bond or hydrogen bond, going by distances", "shortest_distances_Å": {"its O to an inhibitor's H": 2.32}, "height_of_its_Mo_above_the_undisturbed_layer's_highest_heavy_atom_Å": 0.5, "bader_charge_of_the_bound_molecule_e": -0.1, "binding_energy_eV": {"r²SCAN+rVV10": -0.53, "rev-vdW-DF2": -0.41, "optB88-vdW": -0.68, "spread": "0.27 eV (51%)"}, "vibrations": "estimated", "desorption": {"log10_prefactor_per_second_at_250_C": 16.4, "log10_rate_constant_per_second": {"r²SCAN+rVV10": [11.4, 12.4, 13.0], "rev-vdW-DF2": [12.9, "at once", "at once"], "optB88-vdW": [9.6, 11.0, 11.8], "spread": [3.3, null, null]}}}, "reactions": "No attack on the inhibitor was searched, since none of the usual sorts suits it and this precursor. The products of scission of its Mo–CO bond didn't keep their bonds as DFT relaxed them."}, "SiO₂": {"cell": "1.45 nm², with 164 atoms in the slab and its layer, 1×1 k-points and a cutoff of 540 eV", "not_searched": ["No attack on the inhibitor was searched, since none of the usual sorts suits it and this precursor."], "whole_molecule": {"held_by": "no bond or hydrogen bond, going by distances", "shortest_distances_Å": {"its C to an inhibitor's H": 2.61}, "height_of_its_Mo_above_the_undisturbed_layer's_highest_heavy_atom_Å": 0.2, "bader_charge_of_the_bound_molecule_e": -0.02, "binding_energy_eV": {"r²SCAN+rVV10": -0.46, "rev-vdW-DF2": -0.39, "optB88-vdW": -0.61, "HSE06-D3(BJ)": -0.52, "ωB97M-V": -0.49, "spread": "0.22 eV (48%)"}, "vibrations": "estimated", "desorption": {"log10_rate_constant_per_second": {"r²SCAN+rVV10": [12.2, "at once", "at once"], "rev-vdW-DF2": ["at once", "at once", "at once"], "optB88-vdW": [10.5, 11.6, 12.4], "HSE06-D3(BJ)": [11.6, 12.6, "at once"], "ωB97M-V": [12.0, 12.8, "at once"]}}}, "fastest_reaction_by_r²SCAN+rVV10_at_250_C": {"equation": "Mo(CO)₆ → Mo(CO)₅* + CO", "doubts": ["Its by-product was started where a simple model of dispersion holds it well, so it may bind more strongly elsewhere on the surface."], "sort": "loss of its CO to the gas", "lengths_at_its_top_Å": {"Mo–C, parting": 3.4, "Mo–O, forming": 3.47}, "barrier_eV": {"r²SCAN+rVV10": 1.68, "rev-vdW-DF2": 1.78, "optB88-vdW": 1.63, "HSE06-D3(BJ)": 1.69, "ωB97M-V": 1.48, "spread": "0.30 eV (18%)"}, "top_eV": {"r²SCAN+rVV10": 1.22, "rev-vdW-DF2": 1.39, "optB88-vdW": 1.02, "HSE06-D3(BJ)": 1.18, "ωB97M-V": 1.0, "spread": "0.39 eV (32%)"}, "reaction_energy_with_the_by_product_in_the_gas_eV": {"r²SCAN+rVV10": 0.9, "rev-vdW-DF2": 1.08, "optB88-vdW": 0.77, "HSE06-D3(BJ)": 0.9, "ωB97M-V": 0.69, "spread": "0.39 eV (43%)"}, "desorption_barrier_of_the_by_product_eV": {"r²SCAN+rVV10": 0.18, "rev-vdW-DF2": 0.17, "optB88-vdW": 0.22, "HSE06-D3(BJ)": 0.22, "ωB97M-V": 0.16, "spread": "0.06 eV (33%)"}, "vibrations": "estimated", "log10_prefactor_per_second_at_250_C": 12.4}, "log10_rate_of_the_fastest_reaction_per_site_per_second": {"r²SCAN+rVV10": [-15.3, -12.4, -10.4], "rev-vdW-DF2": [-17.4, -14.1, -11.9], "optB88-vdW": [-13.0, -10.5, -8.8], "HSE06-D3(BJ)": [-14.9, -12.1, -10.1], "ωB97M-V": [-12.7, -10.3, -8.7], "spread": [4.7, 3.8, 3.2]}}}, "precursor_on_a_layer_with_one_molecule_missing": {"Mo(110)": {"note": "These take the layer as given, though r²SCAN+rVV10 doesn't show it to stay at 150 or 250 or 350 °C.", "cell": "1.54 nm², with 148 atoms in the slab and its layer, 2×2 k-points and a cutoff of 540 eV", "not_searched": ["No further reaction was searched, since in the learned potential the precursor reacts freely with the face itself."], "whole_molecule": {"held_by": "bonding of its O to the face's Mo", "shortest_distances_Å": {"its O to the face's Mo": 2.28}, "height_of_its_Mo_above_the_undisturbed_layer's_highest_heavy_atom_Å": 0.7, "bader_charge_of_the_bound_molecule_e": -0.26, "binding_energy_eV": {"r²SCAN+rVV10": -0.53, "rev-vdW-DF2": -0.38, "optB88-vdW": -0.64, "spread": "0.26 eV (49%)"}, "vibrations": "estimated", "desorption": {"log10_prefactor_per_second_at_250_C": 17.0, "log10_rate_constant_per_second": {"r²SCAN+rVV10": [11.0, 12.1, 12.9], "rev-vdW-DF2": [12.8, "at once", "at once"], "optB88-vdW": [9.6, 11.0, 12.0], "spread": [3.2, null, null]}}}, "fastest_reaction_by_r²SCAN+rVV10_at_250_C": {"equation": "Mo(CO)₆ → Mo(CO)₅* + CO*", "sort": "scission of its Mo–CO bond", "lengths_at_its_top_Å": {"Mo–C, parting": 2.86}, "barrier_eV": "Its top lies below the bound state that is given.", "top_eV": {"r²SCAN+rVV10": -5.21, "rev-vdW-DF2": -4.59, "optB88-vdW": -4.41, "spread": "0.80 eV (15%)"}, "reaction_energy_eV": {"r²SCAN+rVV10": -5.5, "rev-vdW-DF2": -4.86, "optB88-vdW": -4.67, "spread": "0.83 eV (15%)"}, "vibrations": "estimated"}, "log10_rate_of_the_fastest_reaction_per_site_per_second": {"r²SCAN+rVV10": [4.2, 4.2, 4.1], "rev-vdW-DF2": [4.2, 4.2, 4.1], "optB88-vdW": [4.2, 4.2, 4.1], "spread": [0.0, 0.0, 0.0]}, "other_reactions": [{"equation": "Mo(CO)₆ → its products* (Mo–C parted)", "doubts": ["Some of these results are doubtful; see the notes after them."], "r²SCAN+rVV10": {"reaction_energy_eV": -5.24}, "notes_on_the_results": {"doubts": ["No barrier was found.", "That nothing hinders its way from the gas is the learned potential's finding alone."]}}]}, "SiO₂": {"cell": "1.45 nm², with 143 atoms in the slab and its layer, 1×1 k-points and a cutoff of 540 eV", "not_searched": ["No attack on the inhibitor was searched, since none of the usual sorts suits it and this precursor."], "whole_molecule": {"held_by": "no bond or hydrogen bond, going by distances", "shortest_distances_Å": {"its O to an inhibitor's H": 2.49}, "height_of_its_Mo_above_the_undisturbed_layer's_highest_heavy_atom_Å": -1.3, "bader_charge_of_the_bound_molecule_e": -0.03, "binding_energy_eV": {"r²SCAN+rVV10": -0.59, "rev-vdW-DF2": -0.47, "optB88-vdW": -0.76, "HSE06-D3(BJ)": -0.64, "ωB97M-V": -0.6, "spread": "0.29 eV (49%)"}, "vibrations": "estimated", "desorption": {"log10_prefactor_per_second_at_250_C": 16.4, "log10_rate_constant_per_second": {"r²SCAN+rVV10": [10.7, 11.8, 12.6], "rev-vdW-DF2": [12.2, 13.0, "at once"], "optB88-vdW": [8.7, 10.2, 11.2], "HSE06-D3(BJ)": [10.1, 11.4, 12.2], "ωB97M-V": [10.6, 11.8, 12.5], "spread": [3.5, 2.8, null]}}}, "fastest_reaction_by_r²SCAN+rVV10_at_250_C": {"equation": "Mo(CO)₆ → Mo(CO)₅* + CO", "sort": "loss of its CO to the gas", "lengths_at_its_top_Å": {"Mo–C, parting": 2.92, "Mo–O, forming": 2.74}, "barrier_eV": {"r²SCAN+rVV10": 1.36, "rev-vdW-DF2": 1.4, "optB88-vdW": 1.31, "HSE06-D3(BJ)": 1.37, "ωB97M-V": 1.29, "spread": "0.11 eV (8%)"}, "top_eV": {"r²SCAN+rVV10": 0.77, "rev-vdW-DF2": 0.93, "optB88-vdW": 0.55, "HSE06-D3(BJ)": 0.73, "ωB97M-V": 0.69, "spread": "0.38 eV (49%)"}, "reaction_energy_with_the_by_product_in_the_gas_eV": {"r²SCAN+rVV10": 0.6, "rev-vdW-DF2": 0.77, "optB88-vdW": 0.45, "HSE06-D3(BJ)": 0.54, "ωB97M-V": 0.43, "spread": "0.34 eV (57%)"}, "desorption_barrier_of_the_by_product_eV": {"r²SCAN+rVV10": 0.21, "rev-vdW-DF2": 0.2, "optB88-vdW": 0.29, "HSE06-D3(BJ)": 0.22, "ωB97M-V": 0.22, "spread": "0.09 eV (43%)"}, "vibrations": "calculated and estimated", "log10_prefactor_per_second_at_250_C": 12.3}, "log10_rate_of_the_fastest_reaction_per_site_per_second": {"r²SCAN+rVV10": [-10.3, -8.4, -7.0], "rev-vdW-DF2": [-12.2, -9.9, -8.3], "optB88-vdW": [-7.6, -6.2, -5.2], "HSE06-D3(BJ)": [-9.8, -7.9, -6.7], "ωB97M-V": [-9.3, -7.6, -6.4], "spread": [4.6, 3.7, 3.1]}}}, "comparison": {"about": "These are calculated steps on ideal slabs, and no forecast of whether or where a film grows, even where the methods agree. A rule that we built on such steps called 22 of 50 published cases of selective deposition rightly (44%), where always saying “no selectivity” gets 25. What follows comes from the same states as the rates above. The precursor's uptake is how often an empty site gains it for at least a second. Where the bound molecule stays that long, every collision is assumed to count, less any that a calculated saddle before that state turns back. Otherwise it's the collisions times the chance of its likeliest reaction that leaves its central atom there. It has a range where a product can fall back or carry that atom off, or where the whole molecule, if it ignored its neighbours, would fill most sites but leaves within a second, as the further step that uses that state up takes a second or no time. Where r²SCAN+rVV10 has a by-product leave within that second, its calculated exit is the further step, and gives no range. By our own criterion the inhibitor stays where a lone molecule takes the layer's form within 100 s at 100 Pa, and then can't return to the gas within a second. A form that loses an H to a metal, or an acidic one to a bare metallic nitride's N or a metal's adsorbed O (whose hop to the metal is assumed), stays instead unless it's over 0.2 eV uphill in free energy, with that H adsorbed or gone as H₂ at 0.1 Pa, and always where we lack the H's energy. The layer is then taken to be complete, unless heat removes one of its molecules, or takes one over the top of a scission on a metal (other than a β hydrogen's), within a second, which may only thin it, and the precursor then has no rate. Nor has it where a form that wouldn't last crosses such a top, or loses one of two fragments other than H, sooner than it returns to the gas. Otherwise, where no form stays the surface is taken to be clean, though a few molecules may still break there, and where only another form does, whose layer wasn't calculated, the precursor has no rate. A layer is full by our own cut-off on what a further molecule gains, and a missing molecule's site is as it was before the inhibitor came. Further bonds, cross-links and reactions of a molecule's leftover ligands are left out, and only a few sorts of loss were searched. A form that has given off a by-product is assumed not to return, though on a hydroxylated oxide it might, by taking a neighbouring OH's proton.", "the_inhibitor's_fate": {"Mo(110)": {"note": "These leave out a possible way of decomposing, which wasn't searched.", "r²SCAN+rVV10": ["thins or decomposes", "thins or decomposes", "thins or decomposes"], "rev-vdW-DF2": ["thins or decomposes", "thins or decomposes", "thins or decomposes"], "optB88-vdW": ["thins or decomposes", "thins or decomposes", "thins or decomposes"]}, "SiO₂": {"r²SCAN+rVV10": ["stays", "stays", "stays"], "rev-vdW-DF2": ["stays", "stays", "stays"], "optB88-vdW": ["stays", "stays", "stays"], "HSE06-D3(BJ)": ["stays", "stays", "stays"], "ωB97M-V": ["stays", "stays", "stays"]}}, "log10_of_the_precursor's_uptake_on_Mo(110)_over_that_on_SiO₂": {"without the inhibitor": {"r²SCAN+rVV10": [9.9, 8.8, 8.1], "rev-vdW-DF2": [11.6, 10.3, 9.3], "optB88-vdW": [7.1, 6.6, 6.2], "spread": [4.5, 3.7, 3.1]}}, "at_250_C": {"the inhibitor": "By r²SCAN+rVV10, on Mo(110) the inhibitor thins or decomposes, and on SiO₂ it stays. On Mo(110) heat breaks up a better-held molecule of the layer in very roughly 10^-11 s (C₈H₂₀NSi* → CH₂* + C₇H₁₈NSi*, -0.3 eV), though its fragments may rejoin. What that leaves can differ from the calculated gap. On SiO₂ one more molecule would still lower the free energy, by about 0.7 eV, so a real layer may be denser, and may block better.", "without the inhibitor": "By r²SCAN+rVV10, on Mo(110) the precursor binds by 5.4 eV and stays, and is assumed to be taken up at every collision, which is an upper limit, as any barrier on its way in is left out. On Mo(110) its bound state already has a bond far longer than in the gas, and so is partly reacted. On SiO₂ the precursor is taken up by reacting (Mo(CO)₆ → Mo(CO)₅* + CO), at about 10^-5 s⁻¹. Its calculated uptake is at least tenfold faster on Mo(110) by all 3 methods."}}, "run_times": {"about": "Measured hours of all the calculations that this pair draws on, most of which other records share. A card is a GPU.", "programs": ["dft", "dft", "PET-MAD-S 1.6.0", "simple-dftd3 1.7"], "r²SCAN+rVV10": {"core_hours": 2113.35}, "rev-vdW-DF2": {"core_hours": 192.45}, "optB88-vdW": {"core_hours": 164.23}, "HSE06-D3(BJ)": {"core_hours": 74.0, "card_hours": 0.05}, "ωB97M-V": {"core_hours": 183.98, "card_hours": 0.12}, "searches, and other runs": {"core_hours": 531.8, "card_hours": 0.2}}}